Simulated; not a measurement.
{"formula": "ZrRh2Zn", "space_group": "P4/mmm", "property": "plasma frequency and Fermi velocity", "method": {"name": "r²SCAN", "program": "The DFT code and BoltzTraP2 26.3.1", "known_error": "In our tests on 28 metals, its plasma frequencies missed the measured ones by 13% in the median and were mostly too high, most of all in the magnets Fe and FeSn, at 1.7 and 2.6 times the measured."}, "notes": ["BoltzTraP2 interpolated the bands from 1920 irreducible k-points. The sums over the Fermi surface are at 300 K, without spin–orbit coupling. The plasma frequency is Drude's, unscreened. All electrons are taken to have one mean free path λ, which isn't calculated. Correlations that make electrons heavier are left out."], "values": {"plasma_frequency_eV": 2.8, "rms_fermi_velocity_1e5_m_per_s": 3.46, "resistivity_times_mean_free_path_1e-16_ohm_m2": 24.7, "lowest_plasma_frequency_eV": 2.7, "highest_plasma_frequency_eV": 2.85, "resistivity_times_mean_free_path_along_best_axis_1e-16_ohm_m2": 22.5, "resistivity_times_mean_free_path_along_worst_axis_1e-16_ohm_m2": 30.8}, "structure": {"cell": {"a": 3.223, "c": 5.957}, "sites": [["Zr", "1a", 0, 0, 0], ["Rh", "2h", 0.5, 0.5, 0.2622], ["Zn", "1b", 0, 0, 0.5]], "relaxed_in": "r²SCAN", "starting_structure": "a calculated one from the Open Quantum Materials Database"}, "ground_state": {"method": "r²SCAN", "program": "dft", "energy_above_hull_meV_per_atom": 70, "magnetic_order": "none"}, "notes_on_the_results": {"notes": ["The plasma frequency is 2.85 eV in the ab plane and 2.70 along c, with a root mean square of 2.80. On their own k-mesh, these sums have 0.39 states per eV and atom at the Fermi level.", "The resistivity times λ is 22.5 × 10⁻¹⁶ Ω m² in the ab plane and 30.8 along c, with a harmonic mean of 24.7.", "The remaining notes are on the crystal's structure and ground state.", "The crystal lies 70 meV per atom above another structure of this formula, one from the Materials Project in space group Fm-3m."]}, "run_times": {"this_property": ["r²SCAN single point with band energies, 6 runs (4 atoms, 720 k-points): from 10 s (bands at 126 k-points) to 19 s (bands at 720 k-points) on 4 vCPUs (Intel Xeon), summing to 93 s.", "r²SCAN single point with band energies (4 atoms, 720 k-points, bands at 1,920 k-points): 15 s on 16 vCPUs (Intel Xeon).", "BoltzTraP2, band interpolation and Boltzmann transport, 4 runs (4 atoms, 4 bands): from 5 s (126 irreducible k-points) to 29 s (1,920 irreducible k-points) on 4 vCPUs (AMD EPYC), summing to 47 s.", "Together these used 13 vCPU-minutes."]}}